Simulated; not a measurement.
{"formula": "Zr5CSb3", "space_group": "P6_3/mcm", "property": "Mössbauer parameters", "of": {"nucleus": "121Sb"}, "method": {"name": "r²SCAN", "program": "dft", "known_error": "In our tests its isomer shifts missed 16 measured ones by 0.5 mm/s on average, and its quadrupole couplings missed 83 measured ones of various elements, three of them Sb's, by 10% in the median."}, "notes": ["The parameters are for atoms at rest. Velocities are for the γ ray of 37.13 keV. The coupling is eQVzz, for the ground level's tabulated quadrupole moment Q of −543 mb (Stone, IAEA, INDC(NDS)-0833, 2021).", "The isomer shift is against InSb, from the density at the nucleus by a straight line that is fitted to the measured shifts of 16 sites. In our tests that line put InSb itself at +0.47 mm/s, and not at zero. How well it ranks similar crystals hasn't been tested.", "Spin–orbit coupling is left out, which can move the gradients at and beside Sb. In our tests it moved some heavy elements' by next to nothing, and Bi's in Bi₂Se₃ by over half.", "Where the asymmetry is near 1, the signs and Vzz's axis say little."], "structure": {"cell": {"a": 8.406, "c": 5.871}, "sites": [["Zr", "4d", "1/3", "2/3", 0], ["Zr", "6g", 0.2202, 0, 0.25], ["C", "2b", 0, 0, 0], ["Sb", "6g", 0.5958, 0, 0.25]], "relaxed_in": "r²SCAN", "starting_structure": "a calculated one from the Materials Project"}, "values": {"sites": {"Sb": {"isomer_shift_mm_per_s": 1.77, "quadrupole_coupling_mm_per_s": 6.62, "Vzz_1e21_V_per_m2": -15.1, "asymmetry": 0.89, "Vzz_axis": "at right angles to c"}}}, "ground_state": {"method": "r²SCAN", "program": "dft", "energy_above_hull_meV_per_atom": 0, "magnetic_order": "none"}, "notes_on_the_results": {"notes": ["By Löwdin's projections, Sb's valence shell holds 1.48 s and 3.67 p electrons, of which the p orbital along the axis of Vzz holds 1.28 electrons, and the two across it 1.19 each on average. These counts move charge from anions to cations, so they compare only between sites with like neighbours, and to about 0.03 electron. In our tests an imbalance of under 0.2 electron followed the gradient poorly. In a few test crystals an s electron was worth about −19 mm/s of shift, and a p electron +1."]}, "run_times": {"this_property": ["r²SCAN single point with electric field gradients, 2 runs (18 atoms): 9 s (324 k-points) and 13 s (704 k-points) on 16 vCPUs (AMD EPYC).", "r²SCAN single point (18 atoms, 324 k-points): 13 s on 16 vCPUs (AMD EPYC).", "Together these used 9.3 vCPU-minutes."]}}